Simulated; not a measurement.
{"formula": "TiF", "space_group": "P3m1", "property": "electric field gradients and quadrupole couplings", "method": {"name": "r²SCAN+U+rVV10 (U = 1.4 eV on Ti)", "program": "dft", "known_error": "In our tests on 74 crystals, none a known magnet or with a U, 83 quadrupole couplings lay typically 10% from the measured ones, but small ones can be far off, and in four salts with nearly degenerate d orbitals Fe's Mössbauer splittings were mostly 1.6 to 3 times too large."}, "notes": ["The gradients are for atoms at rest. Vzz is the tensor's principal value of largest size. A coupling is the size of eQVzz/h, for the isotope's tabulated quadrupole moment Q (Stone, IAEA, INDC(NDS)-0833, 2021). A site's number counts its element's sites in the structure's order.", "The gradients are those of the magnetic state, whose order, uneven filling of the orbitals or slight distortion can give a site a gradient or an asymmetry that the structure's symmetry forbids. Where it makes a site's atoms differ, the largest is given. An NQR line leaves out the hyperfine field of that order, which would split it.", "The remaining notes are on the crystal's structure and ground state.", "r²SCAN+U+rVV10 can choose the wrong magnetic order, or give one to a crystal that really has none.", "A U can give moments to a compound with one d electron that really has none, as it does the metal SrVO₃, and VO₂, whose ions really pair."], "caution": "Some of these results are doubtful; see the notes after them.", "structure": {"cell": {"a": 2.969, "c": 7.113}, "sites": [["Ti", "1a", 0, 0, 0], ["Ti", "1b", "1/3", "2/3", 0.3293], ["F", "1a", 0, 0, 0.5045], ["F", "1c", "2/3", "1/3", 0.8288]], "relaxed_in": "r²SCAN+U+rVV10 (U = 1.4 eV on Ti)", "starting_structure": "a calculated one from the Alexandria database"}, "values": {"sites": {"Ti1": {"Vzz_1e21_V_per_m2": -2.52, "asymmetry": 0.0, "Vzz_axis": "along c", "isotope": "49Ti", "quadrupole_coupling_size_MHz": 15.0, "highest_NQR_line_MHz": 3.22}, "Ti2": {"Vzz_1e21_V_per_m2": -2.74, "asymmetry": 0.0, "Vzz_axis": "along c", "isotope": "49Ti", "quadrupole_coupling_size_MHz": 16.4, "highest_NQR_line_MHz": 3.51}, "F1": {"Vzz_1e21_V_per_m2": -1.71, "asymmetry": 0.0}, "F2": {"Vzz_1e21_V_per_m2": -1.64, "asymmetry": 0.0}}}, "ground_state": {"method": "r²SCAN+U+rVV10", "program": "dft", "energy_above_hull_meV_per_atom": 319, "magnetic_order": "ferrimagnetic", "kind_of_order_is_decided_in_this_method": false}, "notes_on_the_results": {"notes": ["At F1 and F2, a coarser mesh of k-points may change the gradient by up to a quarter, or by 0.04 × 10²¹ V/m² where it is small.", "The remaining notes are on the crystal's structure and ground state.", "Another structure of this formula, one from Alexandria in space group C2/m, lies 35 meV per atom below the crystal.", "The lowest calculated mixture of competing phases rests on the fitted energy of Ti, with which that metal's compounds are usually off by 0.1 eV for each of its atoms, and seldom by over 0.3. Alloys and other metal-rich compounds of Ti are left out in r²SCAN+U+rVV10, and one of them might lower the mixture.", "Its opposed Ti moments are equal, as in an antiferromagnet, and it counts as ferrimagnetic only because no symmetry relates their sites.", "The electrons with a U may settle in several states, and this is the lowest that a search found in this cell.", "The crystal comes out as a metal with its U, which suits insulators: a U favours moments, and an order of charges or orbitals that would open a gap can be missed."]}, "run_times": {"this_property": ["r²SCAN+U+rVV10 single point with electric field gradients, 2 runs (4 atoms, spin-polarised): 86 s (8,748 k-points) and 3.5 min (19,773 k-points) on 16 vCPUs (Intel Xeon)."]}}